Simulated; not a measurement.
{"formula": "Cu3ScO6", "space_group": "Cmmm", "property": "magnetic ordering temperature, exchange couplings and magnons", "method": {"name": "r²SCAN linear response, with a classical Monte Carlo", "program": "The DFT code and UppASD 6.0.2"}, "notes": ["The spins are turned slightly, with all the electrons free to relax, and the energy is mapped on E = −Σ J e·e over pairs of unit vectors, so a positive J favours parallel spins.", "The magnons are from linear spin-wave theory without anisotropy.", "The Curie–Weiss temperature is much rougher than an ordering temperature, and can have the wrong sign where couplings compete.", "A coupling's neighbours are the number of such pairs that an atom of its first site has, on average.", "With the same couplings, quantum spins S would have mean-field and Curie–Weiss temperatures (S + 1)/S times as large as these classical ones.", "An element's sites are numbered as they come in the structure.", "The remaining notes are on the crystal's structure and ground state.", "r²SCAN can choose the wrong magnetic order, or give one to a crystal that really has none."], "caution": "The crystal's structure or ground state is in some doubt; see the notes after the results.", "values": {"neel_temperature_K": 153, "mean_field_temperature_K": 188, "curie_weiss_temperature_K": -213, "model_keeps_the_order": true, "magnon_bandwidth_meV": 80, "fastest_magnon_speed_km_per_s": 38, "slowest_magnon_speed_km_per_s": 16, "mean_spins_with_what_they_induce_μB": {"Cu2": 1.76}, "chief_couplings": [{"pair": "Cu2–Cu2", "distance_Å": 3.14, "neighbours": 2, "spins": "opposed", "J_meV": -3.04}, {"pair": "Cu2–Cu2", "distance_Å": 3.38, "neighbours": 2, "spins": "parallel", "J_meV": -3.8}, {"pair": "Cu2–Cu2", "distance_Å": 4.61, "neighbours": 4, "spins": "opposed", "J_meV": -3.86}, {"pair": "Cu2–Cu2", "distance_Å": 4.78, "neighbours": 2, "spins": "opposed", "J_meV": -7.04}, {"pair": "Cu2–Cu2", "distance_Å": 5.86, "neighbours": 2, "spins": "opposed", "J_meV": -5.65}, {"pair": "Cu2–Cu2", "distance_Å": 5.86, "neighbours": 2, "spins": "opposed", "J_meV": -0.45}, {"pair": "Cu2–Cu2", "distance_Å": 6.27, "neighbours": 2, "spins": "parallel", "J_meV": -3.35}, {"pair": "Cu2–Cu2", "distance_Å": 6.64, "neighbours": 4, "spins": "parallel", "J_meV": 2.17}, {"pair": "Cu2–Cu2", "distance_Å": 6.64, "neighbours": 4, "spins": "parallel", "J_meV": -0.62}]}, "structure": {"cell": {"a": 6.753, "b": 9.57, "c": 3.137}, "sites": [["Cu", "2a", 0, 0, 0], ["Cu", "4f", 0.25, 0.25, 0.5], ["Sc", "2b", 0.5, 0, 0], ["O", "4j", 0, 0.3525, 0.5], ["O", "8p", 0.1984, 0.1263, 0]], "relaxed_in": "r²SCAN", "starting_structure": "a calculated one from the Alexandria database"}, "ground_state": {"method": "r²SCAN", "program": "dft", "energy_above_hull_meV_per_atom": 51, "magnetic_order": "antiferromagnetic"}, "notes_on_the_results": {"notes": ["In this calculation it is an insulator, with a gap of 0.52 eV. That is judged on a k-mesh, between whose points so narrow a gap may close. The moment on O1 (0.22 μB) counts as induced, and not as a spin. Induced moments are by Hirshfeld's partitioning.", "All of one atom's couplings add up to: Cu2 +48.6 meV. In such a sum each counts as positive where it favours this order. The model fades them out between 7 and 14 Å, and each sum is of the faded ones, though the chief couplings are given whole. In the model, parallel spins lie 52 meV per spin above this order, with the structure held.", "In the model this order is stable against every small turn, so no spiral, canting or other order lies lower.", "The response is on a k-mesh of 192 points, with a smearing of 0.05 eV.", "On Cu, r²SCAN's magnons are probably too high, as Sr₂CuO₂Cl₂'s are by nearly half.", "The remaining notes are on the crystal's structure and ground state.", "Without a U, the gap in r²SCAN of a compound with moments on an open d shell can be several times too narrow."]}, "run_times": {"this_property": ["r²SCAN single point (20 atoms, 72 k-points, spin-polarised, light settings): 15 s on 4 vCPUs (AMD EPYC).", "r²SCAN single point with exchange couplings (20 atoms, 192 k-points, spin-polarised): 3.2 min on 16 vCPUs (Intel Xeon).", "UppASD, classical Heisenberg Monte Carlo temperature scan with the model's ground state and spin waves (4 spins and 456 couplings per cell, supercells of some thousands of spins): 2.0 min on 2 vCPUs (AMD EPYC).", "Together these used 56 vCPU-minutes."]}}